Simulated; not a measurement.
{"formula": "BaB4Se7", "space_group": "Pmn2_1", "property": "effective masses", "method": {"name": "r²SCAN without spin–orbit coupling or phonons, as the bare bands' conductivity masses, averaged over each edge's carriers at 300 K", "program": "The DFT code and BoltzTraP2 26.3.1", "known_error": "In our tests against HSE06 with spin–orbit coupling, r²SCAN's mean masses were 8% off for the electrons of 12 semiconductors and 13% off for the holes of nine, which were mostly too light."}, "notes": ["A carrier's mass is the harmonic mean over directions.", "The distance to the next band is the least at one k-point, among the states within 0.1 eV of the edge.", "Coordinates of k are in the reciprocal axes of the conventional cell.", "The remaining notes are on the crystal's structure and ground state.", "The gap in r²SCAN is typically 20 to 30% too narrow, by our tests."], "structure": {"cell": {"a": 14.147, "b": 5.915, "c": 5.705}, "sites": [["Ba", "2a", 0, 0.1944, 0], ["B", "4b", 0.1241, 0.6718, 0.3965], ["B", "4b", 0.248, 0.1753, 0.4169], ["Se", "2a", 0, 0.8192, 0.5163], ["Se", "4b", 0.1251, 0.3377, 0.495], ["Se", "4b", 0.1255, 0.7111, 0.0368], ["Se", "4b", 0.2414, 0.84, 0.5375]], "relaxed_in": "r²SCAN", "starting_structure": "a calculated one from the Alexandria database"}, "values": {"electron_mass_mₑ": 0.66, "electron_masses_by_direction_mₑ": {"along a": 0.34, "along c": 0.85, "along b": 2.5}, "electron_density_of_states_mass_mₑ": 1.9, "effective_density_of_conduction_states_at_300_K_per_cm3": 6.7e+19, "conduction_bottom_at": "near k = (0, 0.13, 0)", "distance_to_the_next_conduction_band_eV": 0.05, "hole_mass_mₑ": 0.82, "hole_masses_by_direction_mₑ": {"along c": 0.36, "along b": 1.8, "along a": 3.1}, "hole_density_of_states_mass_mₑ": 1.1, "effective_density_of_valence_states_at_300_K_per_cm3": 3.1e+19, "valence_top_at": "Γ", "distance_to_the_next_valence_band_eV": 0.0}, "ground_state": {"method": "r²SCAN", "program": "dft", "energy_above_hull_meV_per_atom": 21, "magnetic_order": "none"}, "run_times": {"this_property": ["r²SCAN single point with band energies, 6 runs (24 atoms, 18 k-points): from 11 s (bands at 27 k-points) to 2.0 min (bands at 320 k-points) on 16 vCPUs (AMD EPYC), summing to 8.0 min.", "r²SCAN single point with band energies (24 atoms, 18 k-points, bands at 1 k-point): 18 s on 4 vCPUs (AMD EPYC).", "BoltzTraP2, band interpolation and Boltzmann transport (24 atoms, 10 bands, 660 irreducible k-points): 10 s on 4 vCPUs (AMD EPYC).", "Together these used 2.2 vCPU-hours."]}}